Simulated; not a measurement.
{"material": "amorphous SiO₂/largely crystalline HfO₂ with an oxide layer of 50% Be and 50% Mg", "family": "dipole layers between amorphous silica and largely crystalline hafnia", "design": {"dopant": "Mg", "codopant": "Be", "share": 50}, "added_cations_1e14_per_cm2": {"Be": 3.63, "Mg": 3.63}, "method": "Learned potentials made this structure. NEP89 quenched the two films, and PET-MAD relaxed them, and then, with every mass set to 25 u, melted the middle of the stack at 5000 K, held it at 3200 K for 4.5 ps, cooled it to 1400 K in 9 ps and then to 100 K, and relaxed it. r²SCAN at 500 eV (PAW, Γ point, dipole correction) then relaxed it for up to 12 steps, towards 0.12 eV/Å. Atoms tagged 0 stayed where the potentials put them, and those tagged 2 moved as one body. The undoped stacks' and crystalline oxides' values were calculated beforehand in the DFT code, with the same PAW files. A threshold shift is the vacuum step of a blank, which is the same stack with a layer of HfO₂, less this stack's.", "check_against_measurements": "This method missed its check: for six elements, differences between mean shifts were 0.32 V off, where 0.25 was allowed and predicting no change gives 0.44. That supports a large change's direction, and not its size. The other quantities are unchecked. No measured shift was compared for Be.", "limits": "There is no silicon channel, gate metal or fixed charge, and the layer was put at the interface by hand. The potentials have no explicit long-range electrostatics. PET-MAD's energies favour large dipoles more than r²SCAN's do, so it probably exaggerates differences between layers. The slab's free faces can set its gap. The melt's height is fixed by an assumed volume for each oxide, which the added thickness mostly repeats.", "note": "This is one small glass. Its step scatters from glass to glass by 0.6 to 1.2 V, depending on the layer, so only the mean of many is a prediction. A state's shares are as the DFT code divides it among the atoms, and another division would give other shares.", "zero_of_the_shifts": "The blank only adds HfO₂ to HfO₂, which should shift nothing, yet its vacuum step lies 0.26 ± 0.05 V from that of the stack with no layer, for an unknown cause. So the zero of these shifts is unsure by about that much, and those from the blank were mostly more negative than the measured ones. This layer's mean shift is negative from the blank and positive from the stack with no layer, so the calculation doesn't show which way it moves a threshold.", "threshold_shift_of_all_cells_V": {"mean": -0.134, "standard_error": 0.073, "cells": 125, "mean_from_the_stack_with_no_layer": 0.137}, "r2SCAN": {"vacuum_step_hafnia_less_silica_eV": -1.607, "slab_gap_eV": 3.747, "highest_filled_state_shares": {"Si": 0.04, "O": 0.94, "Hf": 0.0, "Mg": 0.01, "Be": 0.0}, "lowest_empty_state_shares": {"Si": 0.0, "O": 0.4, "Hf": 0.6, "Mg": 0.0, "Be": 0.0}, "threshold_shift_V": -0.225, "largest_force_left_eV_per_angstrom": 0.054, "dopants": {"Be": {"effective_coordination_number": 3.65, "oxygen_bond_angstrom": 1.623, "share_of_its_oxygens_on_Si": 0.43, "share_of_its_oxygens_on_Hf": 0.57}, "Mg": {"effective_coordination_number": 3.85, "oxygen_bond_angstrom": 2.002, "share_of_its_oxygens_on_Si": 0.67, "share_of_its_oxygens_on_Hf": 0.47}}, "Si_O_Si_bridges": 40, "oxygens_on_one_Si": 16, "O_O_bonds": 0}, "structure_from_the_learned_potentials": {"cell_angstrom": [10.5, 10.5, 28.0], "elements": "Si O O O O Si O Si O O O O O O O O Si O O O O Si Si O Si Si Si Si O O O O O O O O O Si O O O Si Si O O O Si O Si Si Si Si O O Si O O O O O O O Si Si O O Si Si O Si O O Hf O O O Hf O O Hf O Hf Hf Hf O O O Hf Hf Hf O O O O O O O O O O O Hf O Hf Hf O O O Hf Hf O Hf O Hf O O O O O Hf Hf O O O O O Hf O O O O Hf Hf O Hf O O O O O O O Hf Hf Mg O O O Be O Be O Mg Mg O Be Mg O Be O", "tags": "1111100110011010000000000111011101111111110010011001101101101011000000012121111111212112121212121221222211211111112122222122211122122111222212221111111111111111", "positions_angstrom": [[3.48, 7.611, 12.064], [7.394, 6.776, 11.609], [9.69, 2.583, 13.617], [2.34, 6.442, 12.167], [4.227, 0.136, 10.478], [8.188, 0.898, 6.885], [1.486, 5.811, 5.236], [2.781, 10.453, 11.248], [0.778, 4.42, 12.329], [5.612, 6.841, 7.233], [10.018, 4.666, 8.496], [9.281, 3.364, 11.129], [8.917, 5.042, 13.344], [2.063, 1.444, 7.856], [8.707, 8.82, 10.573], [3.98, 1.221, 5.908], [5.26, 0.381, 6.478], [0.76, 6.857, 7.552], [5.217, 0.581, 8.079], [10.128, 4.132, 5.989], [8.543, 2.496, 7.212], [6.962, 6.324, 8.031], [1.515, 7.2, 6.145], [6.756, 0.891, 6.073], [4.861, 9.972, 9.187], [1.038, 5.834, 11.419], [9.2, 1.819, 10.547], [9.252, 0.989, 13.346], [9.312, 0.175, 5.911], [6.392, 3.696, 13.641], [9.116, 8.12, 13.244], [4.76, 7.208, 11.113], [3.102, 7.544, 6.359], [10.15, 6.66, 11.324], [7.596, 0.598, 13.43], [2.869, 0.945, 12.488], [6.315, 9.524, 9.877], [1.875, 5.553, 16.067], [1.662, 0.17, 10.118], [10.253, 1.6, 9.31], [6.388, 5.73, 9.42], [6.56, 0.295, 14.738], [1.259, 4.335, 5.95], [4.125, 8.691, 8.494], [1.512, 5.58, 9.88], [7.865, 5.227, 7.166], [2.407, 1.551, 6.226], [9.176, 8.559, 16.755], [9.7, 3.874, 12.597], [0.943, 5.465, 8.373], [9.067, 4.085, 7.244], [7.812, 9.142, 9.24], [3.907, 3.28, 13.436], [0.387, 9.993, 7.775], [8.849, 7.615, 11.767], [1.391, 9.411, 15.562], [1.448, 0.438, 5.53], [7.699, 1.535, 10.219], [5.396, 4.804, 11.546], [7.754, 7.709, 8.464], [0.456, 6.381, 16.056], [8.077, 10.421, 8.23], [6.026, 6.174, 10.947], [5.262, 3.546, 12.518], [0.643, 8.482, 5.593], [5.111, 9.277, 6.154], [0.287, 9.986, 6.152], [4.492, 8.036, 7.037], [2.027, 2.975, 5.492], [0.948, 0.635, 8.776], [1.867, 4.512, 7.453], [9.678, 0.83, 11.792], [8.48, 9.833, 21.225], [9.729, 4.426, 17.523], [4.599, 9.826, 22.712], [6.371, 7.708, 17.478], [10.168, 1.056, 18.651], [3.367, 0.998, 17.183], [10.036, 0.133, 14.427], [4.692, 7.657, 15.242], [6.373, 5.216, 18.2], [4.746, 8.192, 18.652], [0.645, 1.072, 22.322], [2.203, 9.849, 17.274], [7.365, 1.084, 20.942], [8.452, 6.67, 19.013], [6.248, 9.239, 15.191], [5.897, 1.079, 22.336], [7.446, 5.098, 14.681], [3.237, 6.317, 21.231], [3.473, 9.79, 19.16], [1.79, 9.819, 22.75], [8.696, 2.498, 19.027], [4.6, 6.321, 22.713], [5.994, 2.69, 18.42], [1.792, 6.317, 22.75], [5.941, 10.032, 18.481], [7.045, 6.333, 22.764], [1.795, 2.818, 22.749], [3.187, 6.353, 15.66], [4.65, 4.577, 20.748], [0.648, 8.07, 22.327], [4.646, 1.074, 20.75], [0.647, 4.57, 22.326], [2.132, 2.642, 16.702], [8.662, 9.906, 18.947], [4.602, 2.829, 22.705], [7.152, 3.489, 15.927], [7.654, 3.737, 17.774], [9.959, 8.049, 18.618], [1.883, 1.687, 14.952], [4.742, 1.154, 18.68], [3.512, 2.838, 19.187], [0.57, 4.63, 18.939], [9.892, 1.084, 20.738], [0.764, 9.682, 18.701], [9.897, 8.078, 20.743], [4.65, 8.069, 20.753], [9.85, 9.833, 22.696], [5.896, 4.579, 22.338], [8.483, 6.333, 21.231], [3.879, 6.355, 19.022], [7.368, 8.081, 20.945], [7.045, 2.831, 22.758], [7.042, 9.831, 22.755], [3.79, 8.571, 16.93], [4.474, 4.447, 18.395], [7.35, 0.713, 16.117], [2.119, 1.07, 20.934], [9.851, 6.328, 22.704], [0.978, 2.627, 18.705], [8.481, 2.834, 21.227], [3.236, 9.82, 21.233], [0.613, 0.982, 16.87], [7.427, 9.49, 17.17], [0.75, 6.594, 18.915], [9.894, 4.581, 20.742], [2.123, 8.068, 20.941], [7.367, 4.586, 20.947], [2.119, 4.569, 20.936], [4.091, 3.51, 16.617], [9.853, 2.829, 22.698], [5.898, 8.077, 22.34], [3.235, 2.821, 21.228], [5.291, 2.952, 15.204], [8.181, 5.928, 16.417], [1.624, 4.163, 15.261], [5.193, 1.106, 14.398], [7.344, 6.466, 17.813], [5.275, 2.054, 11.91], [4.192, 1.577, 13.087], [5.944, 6.29, 14.696], [6.451, 0.715, 11.294], [1.957, 3.118, 13.634], [2.121, 4.764, 17.571], [9.692, 5.674, 16.584], [10.13, 8.611, 14.887], [2.655, 8.868, 11.499], [0.876, 0.481, 15.242], [4.026, 8.079, 13.492]]}, "structure_after_r2SCAN": {"cell_angstrom": [10.5, 10.5, 28.0], "elements": "Si O O O O Si O Si O O O O O O O O Si O O O O Si Si O Si Si Si Si O O O O O O O O O Si O O O Si Si O O O Si O Si Si Si Si O O Si O O O O O O O Si Si O O Si Si O Si O O Hf O O O Hf O O Hf O Hf Hf Hf O O O Hf Hf Hf O O O O O O O O O O O Hf O Hf Hf O O O Hf Hf O Hf O Hf O O O O O Hf Hf O O O O O Hf O O O O Hf Hf O Hf O O O O O O O Hf Hf Mg O O O Be O Be O Mg Mg O Be Mg O Be O", "tags": "1111100110011010000000000111011101111111110010011001101101101011000000012121111111212112121212121221222211211111112122222122211122122111222212221111111111111111", "positions_angstrom": [[3.473, 7.634, 12.016], [7.375, 6.843, 11.589], [9.561, 2.669, 13.564], [2.347, 6.453, 12.163], [4.223, 0.123, 10.48], [8.188, 0.898, 6.885], [1.486, 5.811, 5.236], [2.771, 10.453, 11.241], [0.741, 4.463, 12.293], [5.612, 6.841, 7.233], [10.018, 4.666, 8.496], [9.266, 3.419, 11.062], [8.885, 5.137, 13.26], [2.063, 1.444, 7.856], [8.722, 8.853, 10.551], [3.98, 1.221, 5.908], [5.26, 0.381, 6.478], [0.76, 6.857, 7.552], [5.217, 0.581, 8.079], [10.128, 4.132, 5.989], [8.543, 2.496, 7.212], [6.962, 6.324, 8.031], [1.515, 7.2, 6.145], [6.756, 0.891, 6.073], [4.861, 9.972, 9.187], [1.031, 5.877, 11.402], [9.195, 1.864, 10.498], [9.204, 1.07, 13.284], [9.312, 0.175, 5.911], [6.407, 3.74, 13.574], [9.115, 8.189, 13.209], [4.743, 7.246, 11.052], [3.102, 7.544, 6.359], [10.152, 6.712, 11.294], [7.556, 0.646, 13.32], [2.875, 0.938, 12.479], [6.318, 9.528, 9.869], [1.834, 5.723, 15.969], [1.65, 0.191, 10.124], [10.255, 1.622, 9.274], [6.398, 5.733, 9.418], [6.54, 0.38, 14.644], [1.259, 4.335, 5.95], [4.125, 8.691, 8.494], [1.518, 5.599, 9.874], [7.865, 5.227, 7.166], [2.407, 1.551, 6.226], [9.15, 8.699, 16.691], [9.646, 3.942, 12.534], [0.943, 5.465, 8.373], [9.067, 4.085, 7.244], [7.813, 9.146, 9.229], [3.91, 3.332, 13.381], [0.387, 9.993, 7.775], [8.848, 7.66, 11.742], [1.367, 9.574, 15.506], [1.448, 0.438, 5.53], [7.694, 1.57, 10.18], [5.372, 4.866, 11.527], [7.754, 7.709, 8.464], [0.41, 6.549, 15.933], [8.077, 10.421, 8.23], [6.019, 6.221, 10.92], [5.265, 3.586, 12.461], [0.643, 8.482, 5.593], [5.111, 9.277, 6.154], [0.287, 9.986, 6.152], [4.492, 8.036, 7.037], [2.027, 2.975, 5.492], [0.948, 0.635, 8.776], [1.867, 4.512, 7.453], [9.689, 0.898, 11.752], [8.463, 10.029, 21.131], [9.731, 4.591, 17.405], [4.582, 10.022, 22.617], [6.349, 7.884, 17.396], [10.148, 1.253, 18.566], [3.343, 1.191, 17.09], [9.987, 0.236, 14.381], [4.685, 7.777, 15.176], [6.329, 5.421, 18.111], [4.722, 8.383, 18.558], [0.628, 1.268, 22.228], [2.2, 10.033, 17.194], [7.348, 1.28, 20.848], [8.44, 6.832, 18.914], [6.234, 9.334, 15.105], [5.88, 1.275, 22.242], [7.409, 5.188, 14.605], [3.22, 6.513, 21.137], [3.45, 9.983, 19.065], [1.773, 10.015, 22.656], [8.684, 2.708, 18.947], [4.582, 6.517, 22.619], [5.978, 2.886, 18.346], [1.775, 6.513, 22.656], [5.911, 10.229, 18.377], [7.028, 6.529, 22.67], [1.778, 3.014, 22.655], [3.142, 6.537, 15.588], [4.632, 4.773, 20.654], [0.63, 8.266, 22.233], [4.628, 1.27, 20.656], [0.63, 4.766, 22.232], [2.088, 2.814, 16.61], [8.635, 10.087, 18.867], [4.585, 3.025, 22.611], [7.114, 3.622, 15.886], [7.631, 3.955, 17.708], [9.956, 8.233, 18.539], [1.818, 1.847, 14.864], [4.721, 1.361, 18.589], [3.488, 3.029, 19.093], [0.538, 4.814, 18.842], [9.875, 1.28, 20.644], [0.741, 9.872, 18.614], [9.88, 8.274, 20.649], [4.633, 8.265, 20.659], [9.833, 10.029, 22.602], [5.879, 4.775, 22.244], [8.466, 6.529, 21.137], [3.85, 6.551, 18.925], [7.35, 8.277, 20.851], [7.028, 3.026, 22.664], [7.025, 10.027, 22.661], [3.778, 8.753, 16.836], [4.442, 4.64, 18.297], [7.34, 0.839, 15.998], [2.102, 1.265, 20.84], [9.834, 6.524, 22.61], [0.966, 2.81, 18.622], [8.464, 3.03, 21.133], [3.218, 10.016, 21.138], [0.574, 1.171, 16.785], [7.41, 9.659, 17.104], [0.749, 6.778, 18.81], [9.877, 4.777, 20.648], [2.106, 8.264, 20.847], [7.35, 4.782, 20.853], [2.102, 4.765, 20.842], [4.07, 3.68, 16.533], [9.836, 3.025, 22.604], [5.881, 8.273, 22.246], [3.218, 3.017, 21.134], [5.268, 3.049, 15.151], [8.138, 6.057, 16.331], [1.608, 4.335, 15.16], [5.168, 1.183, 14.336], [7.323, 6.647, 17.719], [5.256, 2.103, 11.841], [4.173, 1.631, 13.036], [5.871, 6.33, 14.681], [6.449, 0.744, 11.26], [1.964, 3.272, 13.559], [2.084, 4.938, 17.47], [9.657, 5.836, 16.476], [10.126, 8.716, 14.843], [2.612, 8.864, 11.446], [0.827, 0.628, 15.174], [4.06, 8.166, 13.407]]}, "run_times": ["melt and quench of 2 cells with the learned potential PET-MAD, 64 runs (160 atoms): 2,148 to 7,943 s each on 4 vCPUs (AMD EPYC, Intel Xeon).", "r²SCAN relaxation, 126 runs (160 atoms): 101 to 791 s each on 16 vCPUs (AMD EPYC, Intel Xeon).", "HSE06 single point, 4 runs (160 atoms): 426 to 880 s each on 16 vCPUs (AMD EPYC, Intel Xeon)."]}